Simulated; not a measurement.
{"material": "A free film of polar orthorhombic (Pca2₁) HfO2 with (010) faces, 6 layers of cations thick, in a 2×1 cell, at its crystal's own lattice, bare", "series": ["A free film of polar orthorhombic (Pca2₁) HfO2 with (010) faces, 6 layers of cations thick, at its crystal's own lattice, bare. What changes is the cell, in which a larger one allows more reconstructions.", "A free film of a compound in the phase polar orthorhombic (Pca2₁) with (010) faces, 6 layers of cations thick, in a 2×1 cell, at its crystal's own lattice, bare. What changes is the compound."], "method": "Plane-wave PAW DFT in VASP 6.6.1, with static nuclei and a 600 eV cutoff, on a neutral periodic film of Hf24O48 with 14 Å of vacuum and a dipole correction. It was cut from the crystal's r²SCAN+rVV10 structure (indexed on a cell of 5.225, 5.015 and 5.038 Å at 90.0°, 90.0° and 90.0°), with a face of 10.076 × 5.225 Å at 90.0°. Energies are on a 1×2 k-mesh that is shifted off Γ. Levels are on a 1×2 one with Γ, which can miss a band's edge, and so are HSE06's energies, as differences from r²SCAN+rVV10's. One-shot HSE06 is HSE06's energy and levels on r²SCAN+rVV10's orbitals, without self-consistency. There is no vibrational energy, substrate or electrode. The learned potential PET-MAD, with an electrostatic term of ours, relaxed 540 arrangements of a face on 2 cuts of the crystal, with the inside held, and then 55 whole films. It also relaxed 1 start made from the forms that like films take at another thickness or strain, in a smaller cell or in a like compound. With steps from PET-MAD, r²SCAN+rVV10 relaxed 4 structures, and this is the lowest that keeps the phase. The others ended +0.06, +0.14 and -1.35 eV from it. No larger cell was searched, and no other phase unless this film or a like one fell into it. Every atom was free, with no symmetry. The other functionals' values are single points on that structure and on its crystal's. By our own marks, a film keeps its phase if at most a twentieth of its middle layers' bonds break, as few are new, and as vectors they lie within 0.35 Å of the crystal's on average. A bond that moves by over 1.2 Å counts as broken.", "known_errors": ["r²SCAN+rVV10's bare surface energies, as means over Wulff shapes, against 17 measured on oxides, nearly all by calorimetry on powders: 28% off on average (our mark is 25%), and 7 are too large in size; the changes between them are 79% off (mark 50%), and 37 of 49 go the right way. This missed our marks. The measurements disagree too: monoclinic ZrO2 has 3.45 J/m² by its heat of solution (Radha et al., 2009), and 1.93 by that of adsorbing water (Drazin and Castro, 2015).", "r²SCAN+rVV10's shifts of the outer atoms, against 18 from diffraction on TiO2, Al2O3, MgO and ZnO: 64% off on average (our mark is 40%), and 12 are too large in size; 16 of 18 have the right sign. This missed our marks.", "The crystals' ionisation energies in HSE06, one-shot or self-consistent, against 9 from photoemission on oxides and GaN: 7% off on average (our mark is 10%), and 3 are too large in size; the changes between them are 71% off (mark 50%), and 24 of 27 go the right way. This missed our marks.", "A search with twice the effort, from another seed, found a lower form, by over 0.02 J/m², in 0 of 40 bare films that keep their phase. The largest gain was 0.00 J/m², or 0% of their mean surface energy.", "The records give the forms so found, but a film with no such start may have missed as much.", "In PBEsol, Quantum ESPRESSO's energies for each area differ from VASP's by 1.1% on average, in 82 of our bare films.", "On average over the 348 of our bare HfO2 films that had both, one-shot HSE06 differs from self-consistent HSE06 by 0.3% in the energy for each area, +0.05 eV (+0.6%) in the ionisation energy and +0.13 eV (+2.5%) in the gap.", "Another code, our DFT code, with its own PAW files, puts the polar, antipolar and tetragonal crystals' r²SCAN+rVV10 energies over the monoclinic's within 2.1 meV per cation of VASP's, and within 3.5%."], "doubts": ["Some of these results are doubtful; see the notes after them."], "thickness_at_the_crystal's_density_nm": 1.5, "r²SCAN+rVV10_phase": "Of the 80 bonds that its middle has as cut, it has broken 0, and it has made 0 new. As vectors they lie 0.13 Å from the crystal's. The coordination there is 6.8. So it keeps its phase. It is only metastable, as another film that was found lies 1.35 eV a cell (56 meV per cation) lower in r²SCAN+rVV10, at the same lattice. Of the 88 bonds that that one's middle has as cut, it has broken 10, and it has made 4 new. As vectors they lie 0.62 Å from the crystal's. The coordination there is 6.5. So it has left its phase, as it was cut. Of the compound's crystals that we calculated, each turned and strained to fit, the nearest to its middle is polar orthorhombic (Pca2₁), with the atoms a root-mean-square 0.16 Å off, and the next is rhombohedral (R3), at 0.30 Å. That is no close fit.", "energies": {"about": "The film's energy over that of its crystal, for the area of its two faces, so it's their mean.", "surface_energy_J_per_m2": {"r²SCAN+rVV10": 2.186, "r²SCAN": 1.903, "PBEsol": 1.77, "LDA": 2.035, "one-shot HSE06": 1.716, "HSE06": 1.71, "spread_as_percent_of_the_main_value": 22}, "the_compound's_usual_phase": "monoclinic (P2₁/c)", "the_film's_energy_over_that_phase's_crystal_meV_per_cation": {"r²SCAN+rVV10": 643.4, "r²SCAN": 582.6, "PBEsol": 544.6, "LDA": 605.7, "one-shot HSE06": 541.7, "HSE06": 540.7}, "its_own_crystal's_part_of_that_meV_per_cation": {"r²SCAN+rVV10": 44.8, "r²SCAN": 61.7, "PBEsol": 60.0, "LDA": 48.6, "one-shot HSE06": 71.9, "HSE06": 72.4}}, "r²SCAN+rVV10_stress": {"about": "The film's stress beyond its crystal's, as the mean of its two faces. It's positive where a face would shrink, and x is along the cell's first axis.", "surface_stress_N_per_m": {"xx": -1.53, "yy": 0.17, "xy": 0.07}}, "r²SCAN+rVV10_polarisation": {"cations'_mean_shift_against_the_anions_along_x_y_and_the_normal_A": {"in_the_crystal": [-0.287, 0.0, 0.0], "in_the_film's_middle": [-0.275, 0.001, 0.0]}, "about_that_shift": "The film's is the crystal's, plus the mean change in each middle cation's offset from the centre of the 8 anions that are its nearest in the unstrained crystal.", "that_shift_in_the_middle_along_the_crystal's_as_percent_of_it": 96}, "levels_eV": {"the_top's_vacuum_over_the_bottom's": {"r²SCAN+rVV10": 0.03, "r²SCAN": 0.03, "PBEsol": 0.03, "LDA": 0.03, "HSE06": 0.03}, "about_the_edges": "Against the vacuum beside each face. The film's own edges are its last filled and first empty levels, wherever in the film they lie. The crystal's edges are those of the bulk, placed by the mean potential at the middle layers' cations, so they leave out surface states and confinement.", "the_film's_own_edges": {"r²SCAN+rVV10": {"top": {"ionisation_energy": 8.13, "electron_affinity": 3.77}, "bottom": {"ionisation_energy": 8.1, "electron_affinity": 3.74}, "gap": 4.36}, "one-shot HSE06": {"top": {"ionisation_energy": 8.9, "electron_affinity": 3.35}, "bottom": {"ionisation_energy": 8.87, "electron_affinity": 3.31}, "gap": 5.56}, "HSE06": {"top": {"ionisation_energy": 8.89, "electron_affinity": 3.46}, "bottom": {"ionisation_energy": 8.86, "electron_affinity": 3.43}, "gap": 5.43}}, "the_crystal's_edges": {"r²SCAN+rVV10": {"top": {"ionisation_energy": 8.59, "electron_affinity": 3.58}, "bottom": {"ionisation_energy": 8.55, "electron_affinity": 3.55}, "gap": 5.01}, "one-shot HSE06": {"top": {"ionisation_energy": 9.34, "electron_affinity": 3.07}, "bottom": {"ionisation_energy": 9.31, "electron_affinity": 3.04}, "gap": 6.27}, "HSE06": {"top": {"ionisation_energy": 9.38, "electron_affinity": 3.2}, "bottom": {"ionisation_energy": 9.35, "electron_affinity": 3.17}, "gap": 6.18}}}, "r²SCAN+rVV10_structure": {"about": "Coordinations are Hoppe's effective ones, with their weighted bond lengths. An anion's charge is Bader's, with its hydrogens'. A face's anions are those down to 1.2 Å under its outer layer of cations.", "space_group_within_0.05_A": "P1", "its_cut_leaves_two_like_faces": true, "the_crystal": {"coordination": 6.8, "bond_A": 2.131, "bader_charge_e": 2.66, "anions": ["8 O on 3 cations at 2.10 Å, -1.32 e", "8 O on 4 cations at 2.17 Å, -1.34 e"]}, "layers_of_cations_from_the_top": {"coordination": [5.1, 6.5, 6.8, 6.8, 6.5, 5.1], "bond_A": [2.053, 2.122, 2.128, 2.129, 2.12, 2.053], "bader_charge_e": [2.57, 2.65, 2.66, 2.66, 2.65, 2.57]}, "spacings_between_them_A": [2.427, 2.668, 2.336, 2.668, 2.43], "their_changes_from_the_crystal's_percent": [4.3, -0.7, 0.3, -0.7, 4.4], "each_face's_anions_and_any_foreign_ones_inside": {"top": ["4 O on 2 cations at 1.96 Å, -1.22 e", "1 O on 3 cations at 2.12 Å, -1.34 e", "2 O on 4 cations at 2.21 Å, -1.37 e"], "bottom": ["4 O on 2 cations at 1.96 Å, -1.22 e", "1 O on 3 cations at 2.12 Å, -1.34 e", "2 O on 4 cations at 2.21 Å, -1.37 e"]}, "cell_A": [[10.076, 0.0, 0.0], [0.0, 5.225, 0.0], [0.0, 0.0, 29.0]], "fractional_positions": {"O": "0.2041 0.3617 0.7591; 0.4873 0.3556 0.7573; 0.9835 0.7829 0.7518; 0.7049 0.8026 0.7458; 0.2251 0.8879 0.6952; 0.7387 0.2572 0.6850; 0.9939 0.2567 0.6849; 0.4841 0.2239 0.6730; 0.4914 0.7295 0.6712; 0.2469 0.3831 0.6705; 0.7444 0.7345 0.6610; 0.9918 0.7616 0.6605; 0.8002 0.1200 0.6013; 0.3041 0.1265 0.6000; 0.0456 0.3652 0.5992; 0.5641 0.3324 0.5946; 0.5337 0.8198 0.5803; 0.0577 0.8783 0.5743; 0.2914 0.6328 0.5741; 0.8065 0.6235 0.5724; 0.2448 0.2664 0.5073; 0.4962 0.2263 0.5072; 0.9944 0.2383 0.5071; 0.7469 0.2575 0.5067; 0.4974 0.7381 0.4945; 0.7463 0.7647 0.4935; 0.9946 0.7361 0.4927; 0.2454 0.7689 0.4926; 0.5583 0.3774 0.4287; 0.0420 0.3659 0.4256; 0.8080 0.1228 0.4254; 0.2867 0.1720 0.4218; 0.3157 0.6609 0.4053; 0.7960 0.6363 0.4010; 0.0546 0.8747 0.4005; 0.5504 0.8792 0.3990; 0.4945 0.2638 0.3398; 0.7418 0.2390 0.3396; 0.2415 0.2722 0.3302; 0.9963 0.6194 0.3294; 0.2337 0.7795 0.3271; 0.4886 0.7412 0.3156; 0.7435 0.7438 0.3154; 0.9751 0.1140 0.3047; 0.4533 0.1953 0.2550; 0.7318 0.2183 0.2485; 0.2362 0.6400 0.2432; 0.9531 0.6397 0.2409", "Hf": "0.3381 0.1799 0.7245; 0.1076 0.5791 0.7155; 0.6096 0.5243 0.7152; 0.8583 0.9426 0.7095; 0.1263 0.0608 0.6359; 0.6135 0.0115 0.6353; 0.8676 0.4560 0.6332; 0.4002 0.4850 0.6255; 0.8746 0.9670 0.5422; 0.1152 0.5377 0.5411; 0.3663 0.9666 0.5405; 0.6273 0.5288 0.5381; 0.3755 0.4684 0.4627; 0.1157 0.0351 0.4605; 0.8672 0.4629 0.4589; 0.6262 0.0304 0.4577; 0.1487 0.5198 0.3746; 0.6177 0.5428 0.3674; 0.3635 0.9876 0.3656; 0.8766 0.9407 0.3642; 0.6078 0.0566 0.2910; 0.3590 0.4749 0.2857; 0.8566 0.4218 0.2845; 0.0877 0.8206 0.2754"}}, "notes_on_the_results": {"doubts": ["Any faces with which it leaves its phase are passed over, so its faces needn't be those that it has at other thicknesses.", "It isn't the lowest form, as in the face's smallest cell a film that we count as having left this phase lies 0.30 J/m² lower in r²SCAN+rVV10.", "No barrier towards the lower film was calculated, so this one may only rest on a shoulder on the way there."]}, "run_times": ["a crystal's r²SCAN+rVV10 relaxation in VASP, with steps from PET-MAD, 6 runs (12 atoms): 264 to 519 s each on 8 vCPUs (AMD EPYC).", "a search of the faces with the learned potential PET-MAD, 6 runs (36 to 72 atoms): 121 to 400 s each on 16 vCPUs (AMD EPYC, Intel Xeon).", "a film's r²SCAN+rVV10 relaxation in VASP, with steps from PET-MAD, 14 runs (36 to 72 atoms): 285 to 1,152 s each on 16 vCPUs (AMD EPYC, Intel Xeon).", "relaxations with the learned potential PET-MAD, 9 runs (36 to 72 atoms): 31 to 92 s each on 8 vCPUs (AMD EPYC, Intel Xeon).", "a film's single points in VASP, in r²SCAN+rVV10, r²SCAN, PBEsol and the LDA, with Bader's charges by critic2 (72 atoms): 1,407 s on 16 vCPUs (AMD EPYC).", "a film's one-shot HSE06 single point in VASP, after one in r²SCAN+rVV10 (72 atoms): 1,095 s on 16 vCPUs (AMD EPYC).", "a film's HSE06 single point in VASP, after one in r²SCAN+rVV10 (72 atoms): 2,701 s on 32 vCPUs (AMD EPYC).", "a crystal's single points in VASP, in r²SCAN+rVV10, r²SCAN, PBEsol and the LDA, with Bader's charges by critic2, 2 runs (12 to 24 atoms): 257 to 393 s each on 8 vCPUs (AMD EPYC).", "a crystal's one-shot HSE06 single point in VASP, after one in r²SCAN+rVV10, 3 runs (12 to 24 atoms): 124 to 187 s each on 8 vCPUs (AMD EPYC).", "a crystal's HSE06 single point in VASP, after one in r²SCAN+rVV10, 3 runs (12 to 24 atoms): 583 to 964 s each on 32 vCPUs (AMD EPYC).", "a crystal's r²SCAN+rVV10 relaxation in VASP, with steps from PET-MAD, 3 runs (12 to 24 atoms): 415 to 482 s each on 16 vCPUs (AMD EPYC).", "a crystal's single points in VASP, in r²SCAN+rVV10, r²SCAN, PBEsol and the LDA, with Bader's charges by critic2 (12 atoms): 176 s on 16 vCPUs (AMD EPYC)."]}